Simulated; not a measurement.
{"material": "amorphous SnO₂", "defect": "interstitial H", "method": "These results are calculated by density functional theory, in the hybrid HSE06 unless a key names another functional. The film is modelled by 6 periodic cells, with no surface, which were chosen from 8 for a low energy and a wide gap. First the learned potential PET-MAD-S 1.6 quenched them from the melt at about 60 K/ps, with springs to keep hot anions from pairing. r²SCAN then aged each by keeping whichever of over 100 local disturbances lowered it, and r²SCAN+rVV10 relaxed it to zero stress. Plain r²SCAN then relaxed its atoms once more. Each site is a random hollow of a cell. The film only relaxes about the defect, and isn't melted or annealed with it, so an impurity that was there during growth may be bonded otherwise. The search can move the defect by a bond or more, and to another place at each charge. Our plane-wave PAW DFT code relaxed each charge at fixed volume and spin, first in r²SCAN (500 eV) from distorted starts and from the neighbouring charges' structures, and then in HSE06 (450 eV) from the best of those, at the k-point (¼, ¼, ¼), with Γ too for the band edges. Spin–orbit coupling and zero-point motion are left out. Charged cells have Kumagai and Oba's correction, and vertical levels that of Gake et al., both in our own code, with the film's dielectric constants from perturbation theory in r²SCAN, at Γ in one to three of its cells.", "known_error": "In our tests, mostly on vacancies, H and main-group guests in oxides and nitrides, a site's thermodynamic level in HSE06 moved by 0.05 eV in VASP at the same structures (root mean square), by 0.2 in a cell four times as large, and by 0.2 with 60% more starts, which moved a mean of six sites by 0.1. Most hardly moved, and a few by 1 eV or more. Those starts moved HSE06's vertical levels by 0.4 eV, and formation energies in both HSE06 and r²SCAN by 0.2, apart from two sites in Si₃N₄. Where we compared them, HSE06's gaps of such cells lay from about 1.5 eV under measured ones (SiO₂ and AlN) to about 1 over (Nb₂O₅), so whether a level near an edge is in a real film's gap isn't settled.", "check_against_measurements": "In HSE06, eleven vertical levels in amorphous oxides were 0.9 eV from measured absorption, photoemission and detrapping energies (root mean square), which misses our bar of 0.6, though an absorption also has the attraction that these leave out. The error in a change was 1.2 eV, against 2.1 for predicting none. HSE06's thermodynamic levels in two silicate glasses failed against redox potentials in melts: under 80% of pairs were in order, and changes were worse than predicting none. A melt compensates each charge and these cells don't, and the errors follow the defect's charge, by about 1 eV for each unit.", "definitions": "A level is the Fermi level at which two relaxed charges are equal in energy, whatever barrier lies between them. A vertical level keeps the atoms of its first charge, and has no attraction between electron and hole. Each method's edges are its own highest filled and lowest empty levels of the same cell with nothing added. They can be tail states, and they and the film's own traps can lie on the miscoordinated atoms that a fast quench leaves. U is the level at which a charge gains an electron less that at which it loses one. It is given only at sites where every carrier is on or beside the defect, so its mean needn't be the difference of the mean levels. A carrier counts as spread if under about half of it lies in a sphere of 15 atoms' volume. So small a cell can't hold a shallow, hydrogen-like state. A state with no unpaired electron is spin-restricted. Each method has its own state of each charge, which is the lowest that it found, except that one with a spread carrier has to be 0.7 eV lower to count, and one with a carrier trapped elsewhere 0.5 eV. Charges that weren't tried can be lower, as the film itself can trap further carriers. A bond is any contact within 0.45 Å of the covalent radii's sum that no third atom bridges at over 80°. Formation energies have the Fermi level at the method's own valence edge, and exchange atoms with H₂ molecules. They leave out what the glass itself gained, where undoing the defect shows a gain. An atom's spin or share is that in its Voronoi cell.", "charges_tried": ["+1", "0", "−1"], "site": "1 of 6", "place_angstrom": [1.98, 0.23, 4.55], "the_host_cells_atoms_by_number_of_bonds_in_r2scan": {"O": {"2": 5, "3": 62, "4": 3}, "Sn": {"5": 4, "6": 29, "7": 2}}, "structure_before_relaxing_made_from_the_r2scan_host": {"lattice_angstrom": [[10.602, -0.053, 0.239], [-0.054, 11.12, -0.264], [0.242, -0.263, 10.924]], "positions_angstrom": {"O1": [1.65, 2.74, 5.68], "O2": [2.66, 5.49, 4.96], "O3": [7.41, 0.37, 5.89], "O4": [7.92, 1.94, 10.71], "O5": [7.89, 7.02, 9.37], "O6": [4.14, 10.23, 9.63], "O7": [2.91, 3.25, 3.35], "O8": [1.44, 6.96, 2.18], "O9": [3.65, 5.37, 1.95], "O10": [7.03, 9.07, 6.51], "O11": [3.47, 8.07, 3.47], "O12": [10.65, 2.33, 10.8], "O13": [3.92, 4.09, 7.29], "O14": [6.04, 5.16, 8.95], "O15": [4.78, 7.56, 8.81], "O16": [5.11, 10.48, 3.61], "O17": [9.92, 7.52, 5.98], "O18": [1.2, 3.6, 8.35], "O19": [5.1, 0.08, 7.73], "O20": [2.6, 2.43, 0.7], "O21": [1.76, 8.04, 5.67], "O22": [6.8, 9.24, 9.36], "O23": [4.66, 9.25, 1.39], "O24": [6.0, 4.23, 0.2], "O25": [6.29, 0.24, 0.86], "O26": [1.23, 9.69, 3.37], "O27": [10.28, 8.67, 0.26], "O28": [3.11, 0.75, 3.04], "O29": [4.24, 9.07, 6.22], "O30": [2.21, -0.26, 6.39], "O31": [0.73, 4.78, 10.64], "O32": [10.18, 0.69, 7.74], "O33": [8.98, 3.09, 8.54], "O34": [6.59, 1.6, 3.68], "O35": [6.72, 6.08, 1.84], "O36": [3.02, 1.63, 8.25], "O37": [5.17, 6.5, 6.67], "O38": [0.28, 1.32, 3.95], "O39": [4.67, 1.36, 5.63], "O40": [7.97, 6.03, 4.22], "O41": [9.54, 6.23, 1.57], "O42": [0.48, 0.4, 1.63], "O43": [7.64, 8.59, 0.93], "O44": [5.81, 3.66, 4.88], "O45": [5.17, 2.55, 1.91], "O46": [4.93, 7.05, 0.31], "O47": [6.6, 2.84, 7.31], "O48": [5.47, 1.95, 9.53], "O49": [8.61, 4.67, 10.46], "O50": [2.73, 6.84, 10.25], "O51": [7.82, 0.35, 8.64], "O52": [9.52, 8.58, 3.3], "O53": [3.47, 4.07, 9.98], "O54": [8.45, 3.22, 2.33], "O55": [2.49, 6.27, 7.48], "O56": [9.6, 10.63, 10.35], "O57": [7.67, 5.95, 6.82], "O58": [8.22, 11.07, 2.39], "O59": [10.66, 5.15, 7.08], "O60": [10.64, 6.65, 9.26], "O61": [1.75, 9.07, 8.59], "O62": [0.66, 3.79, 2.19], "O63": [6.53, 8.31, 3.24], "O64": [2.26, 9.52, 0.71], "O65": [1.62, 0.42, 9.66], "O66": [8.85, 3.56, 5.44], "O67": [9.93, 10.46, 5.32], "O68": [9.52, 8.97, 8.14], "O69": [0.2, 5.81, 4.02], "O70": [4.99, 6.31, 4.19], "Sn71": [1.95, 5.13, 3.09], "Sn72": [6.92, 5.88, 10.75], "Sn73": [9.34, 5.52, 5.63], "Sn74": [7.15, 1.9, 1.73], "Sn75": [8.64, 10.34, 6.86], "Sn76": [3.64, 7.3, 5.5], "Sn77": [6.51, 9.97, 2.09], "Sn78": [0.96, 10.14, 10.61], "Sn79": [3.13, 9.88, 2.65], "Sn80": [7.07, 3.28, 9.33], "Sn81": [10.19, 4.69, 9.04], "Sn82": [4.15, 3.81, 0.77], "Sn83": [4.93, 7.07, 2.36], "Sn84": [4.71, 2.22, 7.49], "Sn85": [6.59, 7.56, 7.84], "Sn86": [0.79, 0.98, 5.91], "Sn87": [2.92, 10.64, 7.94], "Sn88": [4.02, 8.39, 10.51], "Sn89": [3.98, 5.65, 8.75], "Sn90": [5.54, 10.44, 5.61], "Sn91": [6.33, 5.49, 5.34], "Sn92": [4.56, 2.13, 3.8], "Sn93": [0.55, 7.86, 4.03], "Sn94": [9.67, 4.19, 1.18], "Sn95": [8.71, 8.8, 10.06], "Sn96": [9.99, 10.62, 3.24], "Sn97": [6.08, -0.03, 9.67], "Sn98": [1.54, 1.96, 2.46], "Sn99": [2.0, 2.49, 9.81], "Sn100": [9.46, 1.25, 9.55], "Sn101": [8.16, 7.27, 2.6], "Sn102": [7.34, 2.36, 5.42], "Sn103": [0.69, 6.99, 0.25], "Sn104": [2.0, 4.42, 6.6], "Sn105": [0.64, 7.77, 7.4], "H106": [1.98, 0.23, 4.55]}}, "gap_in_hse06_ev": 2.41, "gap_in_r2scan_ev": 1.31, "levels": [{"charges": "+1/0", "above_valence_edge_in_hse06_ev": null, "below_conduction_edge_in_hse06_ev": null, "notes_on_hse06": ["Here there is no value, as a carrier is spread over the cell at charge 0."]}, {"charges": "0/−1", "above_valence_edge_in_hse06_ev": null, "below_conduction_edge_in_hse06_ev": null, "notes_on_hse06": ["Here there is no value, as a carrier is spread over the cell at charge 0 and −1."]}], "states_in_hse06": [{"charge": "+1", "unpaired_electrons": 0, "carriers": "on or beside the defect", "lowest_of_the_charges_tried_at_fermi_levels": "throughout the gap", "formation_energy_in_hse06_ev": -3.84, "formation_energy_in_r2scan_ev": -2.95, "correction_included_in_hse06_ev": 0.15, "bonds_of_the_added_H": "O at 0.98 Å", "unpaired_electrons_tried_in_either_method": [0], "starts": {"HSE06": 1, "r²SCAN": 20}, "largest_force_ev_per_angstrom": 0.045, "relaxed_positions_of_atoms_that_moved_over_0.15_angstrom": {"O65": [1.74, 0.4, 9.75], "Sn86": [0.67, 1.08, 5.92], "H106": [2.02, -1.16, 6.04]}}, {"charge": "0", "unpaired_electrons": 1, "carriers": "some spread over the cell", "bonds_of_the_added_H": "O at 0.98 Å", "atoms_with_most_spin": [{"atom": "Sn85", "spin": 0.02, "from_the_added_atom_angstrom": 5.6, "bonds": "O at 2.05, O at 2.06, O at 2.07, O at 2.13, O at 2.17, O at 2.29 Å"}], "unpaired_electrons_tried_in_either_method": [1], "starts": {"HSE06": 2, "r²SCAN": 15}, "largest_force_ev_per_angstrom": 0.044, "relaxed_positions_of_atoms_that_moved_over_0.15_angstrom": {"Sn86": [0.66, 1.08, 5.91], "H106": [2.01, -1.16, 6.03]}}, {"charge": "−1", "unpaired_electrons": 0, "carriers": "some spread over the cell", "bonds_of_the_added_H": "O at 0.98 Å", "unpaired_electrons_tried_in_either_method": [0], "starts": {"HSE06": 1, "r²SCAN": 15}, "largest_force_ev_per_angstrom": 0.027, "relaxed_positions_of_atoms_that_moved_over_0.15_angstrom": {"Sn86": [0.65, 1.09, 5.89], "H106": [1.99, -1.15, 6.01]}}]}